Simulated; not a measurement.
{"formula": "CuCoGeS4", "space_group": "Imma", "property": "orbital make-up of the electronic states", "method": {"name": "r²SCAN, with Löwdin's projections of the states", "program": "our DFT code", "known_error": "In our tests on 61 crystals, our DFT code and VASP agreed within 0.05 eV on a centre and 1 point on a share nine times in ten, but another choice of orbitals often changes a share by 10 to 60% of itself, and typically moves a centre by 0.1 eV, or by 0.3 for an early metal's d and 0.7 for a metal's p."}, "notes": ["Our DFT code projects the states on free atoms' orbitals, made orthogonal by Löwdin's method, and our own script averages over energy, so counts and shares are approximate.", "A shell's centre is the mean energy of the middle 80% of its filled states, over all its element's atoms, and its marks are the means around their 10% and 90% points. Its count includes its share of the bonds, so a formally empty shell has one too.", "Energies are from the valence-band top, and states are counted down to −12 eV, or −17 for Ge 4s, Ge 4p and S 3p. A shell may have gaps between its marks, so its centre is a mean and needn't be a level. Weight in a distant band can pull a mark far out, and the centre too.", "The shares of the highest filled and the lowest empty state are means over any states that are degenerate with them. Those within 0.3 eV can differ, since a flatter band nearby can outweigh that state.", "The rest of the states lies in shells that aren't named, such as most elements' outer s, or in no orbital, as between the atoms. Most metals' empty p shells aren't projected on, so their neighbours' counts and shares take in part of that weight.", "The remaining notes are on the crystal's structure and ground state.", "r²SCAN puts Cu's and Ag's filled d levels too high, so such a compound's gap is typically 0.6 to 1.1 eV too narrow, and can close."], "structure": {"cell": {"a": 6.868, "b": 6.904, "c": 9.647}, "sites": [["Cu", "4e", 0, 0.25, 0.6311], ["Co", "4c", 0.25, 0.25, 0.25], ["Ge", "4a", 0, 0, 0], ["S", "8h", 0, 0.0291, 0.2451], ["S", "8i", 0.2424, 0.25, 0.0147]], "relaxed_in": "r²SCAN", "starting_structure": "a calculated one from the Alexandria database"}, "values": {"filled_shells": {"Cu 3d": {"electrons_per_atom": 9.7, "centre_eV": -2.2, "lower_mark_eV": -4.0, "upper_mark_eV": -0.8}, "Co 3d": {"electrons_per_atom": 7.7, "centre_eV": -2.05, "lower_mark_eV": -4.3, "upper_mark_eV": -0.9}, "Ge 4s": {"electrons_per_atom": 1.3, "centre_eV": -9.63, "lower_mark_eV": -15.5, "upper_mark_eV": -3.5}, "Ge 4p": {"electrons_per_atom": 2.2, "centre_eV": null, "lower_mark_eV": null, "upper_mark_eV": -2.2}, "S 3p": {"electrons_per_atom": 4.6, "centre_eV": -3.84, "lower_mark_eV": -6.7, "upper_mark_eV": -0.9}}, "shares_within_0.3_eV_of_the_valence_band_top_percent": {"S 3p": 57, "Cu 3d": 28, "Co 3d": 9, "Ge 4p": 1, "the rest": 4}, "shares_within_0.3_eV_of_the_conduction_band_bottom_percent": {"Co 3d": 49, "S 3p": 28, "Ge 4s": 5, "Cu 3d": 5, "Ge 4p": 1, "the rest": 12}, "shares_of_the_highest_filled_state_percent": {"S 3p": 65, "Cu 3d": 30, "Ge 4p": 1, "the rest": 4}, "shares_of_the_lowest_empty_state_percent": {"S 3p": 36, "Ge 4s": 23, "Co 3d": 20, "Cu 3d": 9, "the rest": 11}}, "ground_state": {"method": "r²SCAN", "program": "our DFT code", "energy_above_hull_meV_per_atom": 0, "magnetic_order": "none"}, "notes_on_the_results": {"notes": ["Part of Ge 4p lies far down, among the s bands, which pull its lower mark down to −14.3 eV, and can pull its centre too, which comes out at −7.24 eV, so neither is given as a value."]}, "run_times": {"this_property": ["Our DFT code, r²SCAN single point with density of states (14 atoms, 6×6×6 k-mesh, 12×12×12 k-mesh for the density of states): 36 s on 16 vCPUs (AMD EPYC)."]}}